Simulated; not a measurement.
{"formula": "RuSbS", "space_group": "P2_1/c", "property": "surface energy and band edges", "of": {"face": "(1 0 0)", "termination": "S, with Ru at 0.33 Å beneath it as cut"}, "method": {"name": "r²SCAN on a slab, with HSE06 for the band edges that are marked so", "program": "dft", "known_error": "In our tests on ten faces, ionisation energies were on average 0.4 eV off in HSE06 and 0.8 in r²SCAN, and up to 1.1 and 1.7 too low (MgO), and seven faces' affinities 0.3 and 0.4 eV off on average, and up to 0.9 and 1.2; the surface energy is untested."}, "notes": ["The band edges given are the crystal's own.", "The surface stress is rough: in our test on one face of a metal, it went from 0.8 to 1.9 N/m with the mesh and the thickness.", "The slab is bare and stoichiometric. A learned potential (PET-OMat) chose its cut and starting positions, from which r²SCAN relaxed it, with its middle held. A reconstruction may have been missed.", "The values leave out spin–orbit coupling."], "caution": "Some of these results are doubtful; see the notes after them.", "structure": {"cell": {"a": 6.221, "b": 6.158, "c": 6.232, "beta": 111.59}, "sites": [["Ru", "4e", 0.204, 0.0124, 0.1974], ["Sb", "4e", 0.3506, 0.6287, 0.1291], ["S", "4e", 0.1471, 0.1321, 0.8204]], "relaxed_in": "r²SCAN", "starting_structure": "a calculated one from the Materials Project", "slab": {"atoms": 36, "thickness_A": 17.4, "surface_cell": {"a": 6.16, "b": 6.23, "gamma": 90.0}}}, "values": {"surface_energy_J_per_m2": 1.27, "ionisation_energy_eV": 5.17, "electron_affinity_eV": 4.11, "ionisation_energy_hse06_eV": 5.36, "electron_affinity_hse06_eV": 3.82, "work_function_eV": 4.92, "gap_at_face_eV": 0.0, "tensile_surface_stress_averaged_over_directions_N_per_m": -0.3, "outer_atoms_move_out_from_slab_middle_A": {"S": -0.15}}, "ground_state": {"method": "r²SCAN", "program": "dft", "energy_above_hull_meV_per_atom": 0, "magnetic_order": "none"}, "notes_on_the_results": {"notes": ["The face has states of its own at the Fermi level. Moments or a larger reconstruction could open a gap and lower the energy.", "The band edges in HSE06 rest on its gap for the crystal, of 1.54 eV. In our tests on eight semiconductors of Ru or Ir, HSE06's gaps were 0.3 eV wider than measured on average, and r²SCAN's were the nearer in six.", "HSE06 was run on a mesh that is coarse for a slab with no gap, so its band edges are less sure.", "The cut breaks 10.4 Ru–S (2.32 Å) and 5.2 Ru–Ru (2.82 Å) bonds per nm², besides 10.4 Sb–S (3.32 Å) contacts, for the two new faces together.", "Another cut of this face gives 1.18 J/m².", "The remaining notes are on the crystal's structure and ground state.", "Without spin–orbit coupling, a narrow gap in r²SCAN of a compound of Sb, Te, Hg or Tl can be too wide as well as too narrow."]}, "run_times": {"this_property": ["The learned potential PET-OMat, first guess at the structure, which DFT may not use (12 atoms): 10 s on 4 vCPUs (AMD EPYC).", "The learned potential PET-OMat, screening and relaxations of candidate slabs, 3 runs (at most 128 atoms): from 52 s (1 face) to 3.6 min (14 faces) on 16 vCPUs, summing to 5.5 min.", "r²SCAN relaxation in a fixed cell, 9 runs (cell with vacuum): from 11 s (24 atoms, 9 k-points, 6 steps) to 44 s (36 atoms, 36 k-points, 4 steps) on 16 vCPUs (AMD EPYC), summing to 4.2 min.", "r²SCAN relaxation in a fixed cell (36 atoms, 16 k-points, cell with vacuum, 6 steps): 5 s on one H100 GPU.", "r²SCAN single point, 6 runs: from 11 s (12 atoms, 150 k-points) to 90 s (24 atoms, 25 k-points, cell with vacuum) on 4 vCPUs, summing to 3.2 min.", "r²SCAN single point, 10 runs: from 10 s (24 atoms, 16 k-points, cell with vacuum) to 57 s (36 atoms, 81 k-points, cell with vacuum) on 16 vCPUs, summing to 5.0 min.", "r²SCAN single point with band energies, 2 runs (36 atoms, 25 k-points, cell with vacuum): 28 s (bands at 16 k-points) and 40 s (bands at 20 k-points) on 16 vCPUs (AMD EPYC).", "r²SCAN single point with band energies, 2 runs (12 atoms, bands at 1 k-point): 5 s (36 k-points) and 10 s (72 k-points) on 4 vCPUs.", "HSE06 single point with band energies (12 atoms, 72 k-points, bands at 6 k-points): 46 s on 16 vCPUs (AMD EPYC).", "HSE06 single point, 4 runs (24 atoms, cell with vacuum): from 4.3 min (9 k-points) to 27 min (16 k-points) on 16 vCPUs (AMD EPYC), summing to 47 min.", "Together these used 17 vCPU-hours and 5 s of an H100.", "These runs were for 4 cuts of its faces together."]}}